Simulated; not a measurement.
{"formula": "Zr4Cu3P8", "space_group": "P-4m2", "property": "optical response and colour of a metal", "method": {"name": "r²SCAN", "program": "dft", "known_error": "In our tests on 21 metals, its reflectance near 633 nm missed the measured one by 4 percentage points in the median, but by 19 to 28 in copper, TiN and AuAl₂, and in an earlier test by 38 in VN."}, "notes": ["The spectrum is that of independent particles, without local fields or spin–orbit coupling. The free electrons' damping isn't calculated, but taken as 0.1 eV. The transitions between bands are smeared by 0.1 eV, and their lifetimes, which would smooth peaks and dips, are left out.", "A reflectance is a flat surface's at normal incidence, and the colour is that of its mirror reflection in daylight. They and ε are means over polarisations. The film is free-standing and has that mean ε, and the sunlight is AM1.5G. The sphere is far smaller than the wavelength, and a value for a range is a mean over photon energy.", "r²SCAN puts the filled d bands of Cu too high, so any transitions from them begin too low, in a true metal by some tenths of an eV.", "The lowest plasmon is taken as the first energy at which ε₁ rises through zero with an ε₂ under 2, or under 5 if that zero is sharp. The strongest peak of energy loss can lie far higher. Over 8 eV ε₁ often grazes zero, so the plasmon can be many eV wide, and another zero could have counted. Its energy hasn't been tested against measurement."], "structure": {"cell": {"a": 3.578, "c": 18.399}, "sites": [["Zr", "2g", 0, 0.5, 0.1444], ["Zr", "2g", 0, 0.5, 0.6334], ["Cu", "1a", 0, 0, 0], ["Cu", "1b", 0.5, 0.5, 0], ["Cu", "1c", 0.5, 0.5, 0.5], ["P", "2e", 0, 0, 0.2548], ["P", "2f", 0.5, 0.5, 0.2545], ["P", "2g", 0, 0.5, 0.4212], ["P", "2g", 0, 0.5, 0.9126]], "relaxed_in": "r²SCAN", "starting_structure": "a calculated one, made by putting other elements into a structure from the Materials Project or the Crystallography Open Database and relaxing it with the learned potential PET-OMat"}, "values": {"unscreened_plasma_energy_of_free_electrons_eV": 4.51, "least_unscreened_plasma_energy_over_polarisations_eV": 1.81, "polarisation_of_plasmon_and_onset": "across c", "lowest_plasmon_eV": 19.15, "interband_onset_eV": null, "reflectance_percent": {"450 nm": 48, "550 nm": 52, "633 nm": 54, "650 nm": 55}, "permittivity_at_633_nm": {"ε1": 3.7, "ε2": 22}, "interband_ε2": {"0.5 eV": 31, "0.75 eV": 21, "1 eV": 20, "1.25 eV": 21, "1.5 eV": 24, "2 eV": 21, "3 eV": 16, "5 eV": 11}, "colour_CIELAB": {"L*": 77, "a*": 0, "b*": 4, "C*": 4}, "sunlight_absorbed_by_an_opaque_piece_percent": 45, "daylight_through_a_10_nm_film_percent": 22, "width_of_hyperbolic_range_eV": 0.0, "absorption_of_a_small_sphere_in_water_um2_per_um3": {"400 to 700 nm": 13, "700 to 1350 nm": 4.6}, "mean_interband_ε2_from_800_to_2500_nm": 22}, "ground_state": {"method": "r²SCAN", "program": "dft", "energy_above_hull_meV_per_atom": 25, "magnetic_order": "none"}, "notes_on_the_results": {"notes": ["The free electrons' plasma energy is 4.51 eV (5.4 across c and 1.8 along c). The plasmon is given for light polarised across c, where the crystal conducts best. That polarisation's ε₁ first rises through zero at 1.20 eV, but with an ε₂ of 24 that is too damped to count as a plasmon. The lowest zero that is sharp, or has little loss, is the plasmon at 19.15 eV.", "Up to 8 eV, the mean ε₂ of the transitions between bands has a local peak of 25 at 1.7 eV. For light polarised across c, the ε₂ of the transitions between bands is already over 1 at 0.3 eV, the lowest energy that is looked at, so no onset is given. A clear window, in which it stays under 1 just above the plasmon, is looked for only where the plasmon lies under 5 eV.", "At 633 nm, by axis, ε is −0.93 + 21i across c and 13 + 24i along c. Depending on the polarisation, it reflects 55% across c and 52% along c, a contrast of 4 points by the unrounded values.", "The absorption of a small sphere of it in water has no strong, clear peak between 0.5 and 5 eV, but rises to 45 μm² per μm³ by 5 eV. The sphere's plasmon needs ε₁ near −3.5 and a small ε₂.", "From 4.20 eV to 5.99 eV, ε₁ is negative for one polarisation and positive for another, and that is the widest of several such stretches. But to count as hyperbolic it has to be larger in size than ε₂ in both, and no such range is 0.05 eV wide. Within that stretch it comes nearest at 4.92 eV, where ε is −2.2 + 11i across c and 2.9 + 9.5i along c."]}, "run_times": {"this_property": ["r²SCAN single point with independent-particle optics (15 atoms, 288 k-points, 166 bands, k·p interpolation between the k-points): 2.3 min on 4 vCPUs (AMD EPYC)."]}}